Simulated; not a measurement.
{"formula": "Sr2PaNpO8", "space_group": "P2/m", "property": "spin–orbit splittings at the band edges", "method": {"name": "r²SCAN with spin–orbit coupling", "program": "dft", "known_error": "In our tests on 11 semiconductors with no atom heavier than tellurium, r²SCAN's split-off energies were typically 5% under the measured ones (in Carrier and Wei, arXiv:cond-mat/0403409), while its gaps are usually too narrow, and its spin splittings have had only one test against measurement (Sakano et al., arXiv:1205.3005)."}, "notes": ["The bands, and so the gap, were made self-consistent with spin–orbit coupling, with no atom moved.", "The crystal has an inversion, which with time reversal keeps every level twofold, so no band's spins are split.", "Coordinates of k are in the reciprocal axes of the conventional cell.", "The remaining notes are on the crystal's structure and ground state.", "Few compounds of Pa have been made, so a missing competing phase is likelier than usual.", "Where empty 5f levels set the gap, that in r²SCAN can be far narrower than a hybrid functional's, and we haven't tested it against measurement.", "With spin–orbit coupling a gap in r²SCAN is usually too narrow, so it needn't be nearer the real one than the gap without."], "values": {"r²SCAN_gap_without_the_coupling_eV": 1.23, "r²SCAN_gap_with_the_coupling_eV": 1.09, "valence_top_at": "near k = (0.41, 0.5, 0.39)", "conduction_bottom_at": "zone-boundary point k = (0.5, 0.5, −0.5)", "valence_spin_splitting_meV": 0, "valence_spin_splitting_coefficient_α_eV_Å": 0, "conduction_spin_splitting_meV": 0, "conduction_spin_splitting_coefficient_α_eV_Å": 0}, "structure": {"cell": {"a": 3.99, "b": 7.462, "c": 5.738, "beta": 96.78}, "sites": [["Sr", "2i", 0, 0.2521, 0], ["Pa", "1g", 0.5, 0, 0.5], ["Np", "1h", 0.5, 0.5, 0.5], ["O", "2m", 0.0578, 0, 0.2784], ["O", "2n", 0.0874, 0.5, 0.295], ["O", "4o", 0.4405, 0.2696, 0.7102]], "relaxed_in": "r²SCAN", "starting_structure": "a calculated one from the Alexandria database"}, "ground_state": {"method": "r²SCAN", "program": "dft", "energy_above_hull_meV_per_atom": 105, "magnetic_order": "none"}, "notes_on_the_results": {"notes": ["Without the coupling, the conduction edge at the zone-boundary point k = (0.5, 0, 0) has three levels within 867 meV. With it, the second pair of levels there lies 777 meV higher than the first, and the third 1.06 eV higher. The closest fit to one threefold level has a split-off energy of 559 meV. That doesn't count as a value, since they may be unrelated f levels of Np or Pa.", "Without the coupling, the valence edge isn't a threefold level that lies clear of the other bands, so it gets no split-off energy."]}, "run_times": {"this_property": ["r²SCAN+SOC single point with band energies (12 atoms, 63 k-points, with a search for the band edges over many further k-points): 3.2 min on 16 vCPUs (Intel Xeon)."]}}